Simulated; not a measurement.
{"molecule": "Si(nBu)F2", "what": "The cross section and rate for the ionisation of butyldifluorosilicon by electrons, with its polarisability, in the gas", "formula": "C4H9F2Si", "ligands": {"nBu": "butyl"}, "about": "Each species is calculated as one molecule in vacuum, in its lowest form found. Molecules are chosen to fill series, and some have never been made.", "series": ["The ions of SiF2X, in the gas", "The ions of Si(nBu)X2, in the gas"], "method": {"structure": "The lowest form found of the neutral, a doublet, from starts that the learned potential OrbMol-v2 proposed. It was relaxed in ωB97X-D3(BJ), in PySCF.", "cross_section": "The binary-encounter-Bethe (BEB) model of Kim and Rudd (Phys. Rev. A 50, 3954), a formula with no fitted constant, on the binding and kinetic energies of Hartree–Fock orbitals from PySCF 2.15.1. Those are in def2-TZVP. The level with the largest share (96%) of the orbital that ωB97X-D3(BJ)'s ion lacks is moved to ωB97M-V's vertical ionisation energy, as is any that lies above that, and the others keep Hartree–Fock's energies, which are often too deep. The rates depend strongly on those levels, so they're rougher than the peak. It's the total over all the ions that a collision gives, but leaves out excitation followed by autoionisation. Orbitals of like energies are listed together. Atoms beyond Ne have that basis uncontracted, and SBKJC core potentials, after Huo and Kim (Chem. Phys. Lett. 319, 576). Ionisation from those cores is left out.", "on_G₀W₀'s_levels": "The same sum, on ωB97X-D3(BJ)'s orbitals in that basis, with their binding energies from PySCF's G₀W₀ (density-fitted, by analytic continuation), and with no level moved. Each estimates a band of the photoelectron spectrum, without spin–orbit coupling, though beyond about 20 eV a real band often breaks up into satellites. Levels that DFT puts deeper than 40 eV only keep DFT's energies, and are marked so. A level's make-up is Löwdin's, in the free atoms' orbitals. Each spin has levels of its own, which only roughly stand for the ion's multiplets.", "dipole_and_polarisability": "ωB97M-V without its VV10 term, in PySCF, with all electrons in x2c-TZVPPall and diffuse functions. The polarisability is the electronic part alone, from the dipole in small static fields."}, "checks_against_measurements": ["On 13 measured peak cross sections of main-group molecules (etchants, CO2 and halides of Si, Ga, Ge and Sn), BEB on Hartree–Fock's levels is off by a mean of 1.54 Å² (20.6%), and it misses the limits that were set beforehand (20% in values, 50% in their differences, and 85% of those with the right sign). Its mean signed error is -9.8%, and its largest is 3.71 Å². Its differences between related molecules are 38% off, and 10 of the 11 that are clearly not zero have the right sign. On those 13, BEB on G₀W₀'s levels is off by 22.7%, and misses the limits too. On 7 more (alcohols, oxides of nitrogen and C2H2), which are too few to judge, the two are off by 12.5% and 20.6%, or 16.1% and 19.5% with a rough value for SiMe4.", "The rates, and the cross sections away from the peak, aren't checked.", "On 240 measured photoelectron bands up to 20 eV, of 50 small closed-shell molecules with no metal (matched in order), G₀W₀ is off by a mean of 0.24 eV (1.6%) and at most 1.0 eV, which passes the limit of 3% that was set beforehand. On 58 measured first bands of closed shells, many with heavy atoms, G₀W₀ is off by a mean of 0.15 eV (1.3%) and at most 0.5 eV, which passes the limit of 3% that was set beforehand. Radicals' aren't checked.", "On 16 measured polarisabilities (of hydrides, halides, three metallocenes and OsO4), ωB97M-V is off by a mean of 0.31 Å³ (3.6%), which passes the limit of 6% that was set beforehand, as do its trends. It had no case like this one, so this counts as unchecked."], "vertical_ionisation_energy_eV": {"ωB97M-V": 8.33, "PBE0-D3(BJ)": 8.5, "r²SCAN-D4": 8.43, "B2GP-PLYP-D3(BJ)": 8.48, "CCSD(T)": 8.51}, "Hartree–Fock_orbitals_[binding_eV,kinetic_eV,electrons]": [[9.7, 28.0, 1, "moved to the ionisation energy"], [12.5, 32.1, 1], [13.0, 32.4, 4], [13.5, 32.0, 3], [14.4, 29.8, 2], [15.5, 29.8, 2], [16.2, 29.2, 3], [16.4, 28.4, 1], [17.3, 73.4, 2], [17.6, 48.8, 1], [17.6, 62.6, 2], [18.1, 76.8, 2], [18.7, 69.9, 3], [19.3, 78.4, 2], [20.9, 62.7, 2], [21.9, 35.6, 2], [23.9, 35.7, 2], [27.1, 34.9, 2], [29.6, 34.3, 2], [43.2, 102.6, 4], [305.6, 435.9, 8], [715.3, 1013.4, 4]], "BEB_cross_section_Å²": {"10 eV": 0.189, "12 eV": 0.406, "15 eV": 1.23, "20 eV": 3.86, "30 eV": 8.62, "50 eV": 13.0, "70 eV": 14.3, "100 eV": 14.3, "200 eV": 11.8, "500 eV": 7.13, "1000 eV": 4.38}, "its_peak": {"eV": 84, "Å²": 14.4}, "BEB_rate_coefficient_for_Maxwellian_electrons_m³_per_s": {"kT = 2 eV": {"value": 2.7e-16, "with_the_methods'_highest_and_lowest_ionisation_energies": [2.5e-16, 2.7e-16]}, "kT = 3 eV": {"value": 2.1e-15, "with_the_methods'_highest_and_lowest_ionisation_energies": [2e-15, 2.1e-15]}, "kT = 5 eV": {"value": 1.5e-14, "with_the_methods'_highest_and_lowest_ionisation_energies": [1.4e-14, 1.5e-14]}, "kT = 10 eV": {"value": 8.5e-14, "with_the_methods'_highest_and_lowest_ionisation_energies": [8.4e-14, 8.5e-14]}}, "on_G₀W₀'s_levels": {"G₀W₀_levels_[binding_eV,kinetic_eV,electrons,make-up]": [[8.8, 31.0, 1, "41% Si 3p, 21% Si 3s"], [11.8, 34.4, 1, "49% C 2p, 28% H 1s"], [12.3, 30.2, 1, "47% H 1s, 47% C 2p"], [12.3, 34.5, 3, "66% C 2p, 28% H 1s"], [12.5, 37.5, 1, "63% C 2p"], [12.7, 33.0, 2, "64% C 2p, 30% H 1s"], [13.6, 31.6, 2, "60% C 2p, 32% H 1s"], [14.5, 42.3, 2, "48% C 2p, 24% F 2p"], [15.2, 75.5, 3, "80% F 2p"], [15.3, 45.7, 1, "50% C 2p, 31% F 2p"], [15.4, 38.9, 2, "56% C 2p, 20% F 2p"], [15.4, 58.9, 2, "53% F 2p, 34% C 2p"], [16.1, 60.7, 3, "63% F 2p, 21% C 2p"], [16.7, 59.4, 2, "62% F 2p, 20% C 2p"], [16.9, 49.6, 1, "43% F 2p, 37% C 2p"], [17.1, 55.7, 1, "54% F 2p, 28% C 2p"], [17.3, 64.4, 1, "67% F 2p"], [18.8, 62.0, 2, "64% F 2p"], [19.8, 33.6, 2, "32% C 2p, 31% H 1s"], [21.3, 36.5, 2, "42% C 2s, 30% H 1s"], [23.8, 35.8, 2, "54% C 2s, 24% H 1s"], [25.7, 35.0, 2, "64% C 2s, 23% H 1s"], [37.1, 102.9, 4, "86% F 2s"], [279.7, 435.5, 8, "99% C 1s", "DFT's"], [673.6, 1012.9, 4, "100% F 1s", "DFT's"]], "BEB_cross_section_Å²": {"10 eV": 0.106, "12 eV": 0.295, "15 eV": 1.45, "20 eV": 4.69, "30 eV": 10.0, "50 eV": 14.7, "70 eV": 16.0, "100 eV": 15.9, "200 eV": 13.1, "500 eV": 7.87, "1000 eV": 4.82}, "its_peak": {"eV": 82, "Å²": 16.1}, "BEB_rate_coefficient_for_Maxwellian_electrons_m³_per_s": {"kT = 2 eV": 2.6e-16, "kT = 3 eV": 2.3e-15, "kT = 5 eV": 1.7e-14, "kT = 10 eV": 9.8e-14}, "agreement": "Its first level, at 8.84 eV, is 6% above ωB97M-V's vertical ionisation energy. Its peak is 12% above that on Hartree–Fock's levels, and its rate at kT = 3 eV is 10% above theirs."}, "in_ωB97M-V": {"dipole_moment_D": 2.56, "mean_polarisability_Å³": 11.7}, "atoms_in_ωB97X-D3(BJ)_Å": "Si 0.000 0.000 0.000; C -1.839 -1.933 3.886; C -1.224 -1.795 2.495; C -2.161 -1.125 1.489; C -1.569 -1.020 0.079; H -2.108 -0.947 4.299; H -2.757 -2.542 3.854; H -1.141 -2.413 4.590; H -0.932 -2.789 2.113; H -0.285 -1.213 2.565; H -2.424 -0.116 1.853; H -3.109 -1.690 1.446; H -2.270 -0.525 -0.616; H -1.356 -2.018 -0.340; F -0.301 1.414 0.702; F 0.306 0.324 -1.543", "run_times": ["ωB97X-D3(BJ) relaxations of a neutral species, with its vibrations, and its single points in four functionals and with spin–orbit coupling, and its ions at that structure, its Hartree–Fock orbitals and its dipole in small fields, in PySCF (16 atoms): 646 s on 8 vCPUs (Intel Xeon).", "ωB97X-D3(BJ) single points of a neutral and its cation, with the neutral's Hartree–Fock orbitals and G0W0 levels, in PySCF (16 atoms): 142 s on 4 vCPUs (AMD EPYC)."]}